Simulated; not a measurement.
{"material": "amorphous SiO₂/largely crystalline HfO₂ with an oxide layer of 75% Na and 25% Mo", "family": "dipole layers between amorphous silica and largely crystalline hafnia", "design": {"dopant": "Na", "codopant": "Mo", "share": 25}, "added_cations_1e14_per_cm2": {"Mo": 1.81, "Na": 5.44}, "method": "Learned potentials made this structure. NEP89 quenched the two films, and PET-MAD relaxed them, and then, with every mass set to 25 u, melted the middle of the stack at 5000 K, held it at 3200 K for 4.5 ps, cooled it to 1400 K in 9 ps and then to 100 K, and relaxed it. r²SCAN at 500 eV (PAW, Γ point, dipole correction) then relaxed it for up to 12 steps, towards 0.12 eV/Å. Atoms tagged 0 stayed where the potentials put them, and those tagged 2 moved as one body. The undoped stacks' and crystalline oxides' values were calculated beforehand in the DFT code, with the same PAW files. A threshold shift is the vacuum step of a blank, which is the same stack with a layer of HfO₂, less this stack's.", "check_against_measurements": "This method missed its check: for six elements, differences between mean shifts were 0.32 V off, where 0.25 was allowed and predicting no change gives 0.44. That supports a large change's direction, and not its size. The other quantities are unchecked. No measured shift was compared for Mo. No measured shift was compared for Na.", "limits": "There is no silicon channel, gate metal or fixed charge, and the layer was put at the interface by hand. The potentials have no explicit long-range electrostatics. PET-MAD's energies favour large dipoles more than r²SCAN's do, so it probably exaggerates differences between layers. The slab's free faces can set its gap. The melt's height is fixed by an assumed volume for each oxide, which the added thickness mostly repeats.", "note": "This is one small glass. Its step scatters from glass to glass by 0.6 to 1.2 V, depending on the layer, so only the mean of many is a prediction. A state's shares are as the DFT code divides it among the atoms, and another division would give other shares.", "zero_of_the_shifts": "The blank only adds HfO₂ to HfO₂, which should shift nothing, yet its vacuum step lies 0.26 ± 0.05 V from that of the stack with no layer, for an unknown cause. So the zero of these shifts is unsure by about that much, and those from the blank were mostly more negative than the measured ones.", "threshold_shift_of_all_cells_V": {"mean": -1.388, "standard_error": 0.07, "cells": 127, "mean_from_the_stack_with_no_layer": -1.122}, "r2SCAN": {"vacuum_step_hafnia_less_silica_eV": 2.166, "slab_gap_eV": 2.092, "highest_filled_state_shares": {"O": 0.96, "Si": 0.0, "Hf": 0.04, "Na": 0.0, "Mo": 0.0}, "lowest_empty_state_shares": {"O": 0.66, "Si": 0.26, "Hf": 0.0, "Na": 0.08, "Mo": 0.0}, "threshold_shift_V": -3.22, "largest_force_left_eV_per_angstrom": 0.076, "dopants": {"Mo": {"effective_coordination_number": 3.78, "oxygen_bond_angstrom": 1.762, "share_of_its_oxygens_on_Si": 0.12, "share_of_its_oxygens_on_Hf": 0.25}, "Na": {"effective_coordination_number": 3.8, "oxygen_bond_angstrom": 2.337, "share_of_its_oxygens_on_Si": 0.41, "share_of_its_oxygens_on_Hf": 0.5}}, "Si_O_Si_bridges": 46, "oxygens_on_one_Si": 4, "O_O_bonds": 0}, "structure_from_the_learned_potentials": {"cell_angstrom": [10.5, 10.5, 29.0], "elements": "O Si O O O Si Si Si Si O O Si O O Si O O Si O O O Si O O O O O Si Si Si O O O O O Si O Si O Si O O O Si Si O O O Si Si O O Si O Si O O O O O O Si O O Si O O O O O O Si Hf O O Hf O Hf O Hf O O Hf O Hf O O O O O Hf Hf Hf O O Hf O O O Hf O Hf O Hf O O O O Hf Hf Hf Hf O Hf O O O Hf O O O O O Hf O Hf O O O O Hf O O O O Hf O O O O O Hf O O O O Na Mo O O Na Mo Na O O O Na O Na Na O", "tags": "00010110100001111010110111100011010001011100000110011110100001100101011122221121112222111111222122112222111122111222211221212211111221112122221111111111111111111", "positions_angstrom": [[9.705, 2.914, 5.47], [5.353, 4.503, 6.881], [2.316, 9.972, 5.995], [6.21, 3.34, 10.672], [0.91, 6.389, 7.811], [9.324, 6.443, 12.088], [5.648, 8.88, 10.969], [0.956, 6.766, 6.211], [0.988, 8.507, 13.359], [6.154, 0.969, 8.076], [7.594, 1.298, 5.908], [10.492, 2.656, 8.62], [0.578, 3.699, 7.525], [6.971, 8.464, 10.144], [4.809, 2.6, 11.119], [1.712, 7.444, 10.106], [2.284, 9.995, 10.258], [9.18, 1.547, 6.247], [5.425, 10.34, 10.361], [6.654, 5.392, 6.502], [1.218, 3.426, 11.849], [2.637, 8.519, 10.871], [1.204, 1.643, 8.998], [0.281, 9.994, 13.096], [8.023, 7.133, 12.79], [4.96, 1.638, 12.388], [9.498, 4.782, 12.188], [7.882, 5.614, 7.507], [3.874, 9.891, 6.531], [2.011, 6.292, 8.996], [0.052, 7.265, 12.76], [6.491, 6.016, 10.305], [5.508, 2.968, 6.364], [2.432, 5.702, 12.544], [10.183, 0.298, 5.897], [0.75, 9.684, 6.46], [4.953, 0.424, 5.829], [7.663, 7.076, 9.789], [9.308, 1.839, 7.845], [2.361, 4.557, 11.507], [10.22, 10.456, 10.497], [3.775, 3.775, 11.389], [0.666, 5.363, 5.388], [6.073, 1.426, 6.511], [3.725, 6.947, 6.694], [9.153, 5.271, 6.662], [5.13, 4.514, 8.502], [2.1, 4.911, 9.833], [10.121, 3.336, 11.602], [10.303, 4.247, 6.204], [4.221, 5.457, 6.236], [9.912, 3.321, 9.97], [0.979, 0.044, 9.468], [8.355, 9.881, 12.404], [6.345, 4.553, 9.633], [3.804, 10.355, 8.096], [9.613, 1.862, 12.165], [2.442, 7.147, 5.758], [4.506, 8.368, 6.457], [0.769, 9.697, 8.094], [0.193, 8.203, 5.994], [7.52, 8.668, 13.181], [5.993, 8.78, 12.537], [7.91, 7.113, 8.158], [4.909, 0.551, 9.045], [2.345, 8.557, 12.447], [7.689, 4.542, 8.728], [4.264, 1.894, 9.721], [3.37, 6.848, 8.29], [4.221, 8.126, 10.753], [9.088, 6.768, 10.494], [9.726, 0.205, 12.06], [0.878, 6.765, 23.173], [0.87, 2.763, 21.605], [0.878, 5.288, 21.789], [4.376, 1.511, 23.186], [9.625, 7.295, 18.322], [2.759, 0.12, 18.362], [2.628, 5.614, 23.605], [0.754, 2.339, 19.388], [9.728, 4.029, 19.944], [8.332, 2.593, 17.186], [6.126, 4.174, 22.079], [6.128, 0.363, 23.612], [0.874, 1.508, 23.185], [7.874, 0.042, 21.791], [4.336, 8.01, 15.24], [5.486, 0.245, 15.135], [2.693, 9.108, 19.917], [0.868, 3.843, 17.936], [5.924, 8.828, 16.249], [2.592, 5.052, 18.123], [7.876, 6.764, 23.176], [4.373, 8.012, 21.598], [0.876, 0.043, 21.784], [9.929, 5.358, 18.343], [2.625, 2.805, 23.56], [7.871, 2.764, 21.6], [1.122, 1.089, 17.831], [7.839, 10.32, 19.248], [6.129, 8.054, 23.553], [7.875, 1.513, 23.184], [4.377, 0.039, 21.797], [2.626, 4.172, 22.084], [1.217, 6.205, 19.146], [4.165, 1.446, 17.891], [4.471, 4.178, 17.946], [6.401, 7.054, 16.997], [6.126, 9.426, 22.081], [9.625, 9.429, 22.07], [7.914, 3.008, 19.411], [2.774, 7.756, 16.409], [7.444, 3.909, 14.841], [4.377, 6.759, 23.18], [2.62, 8.057, 23.551], [9.618, 2.808, 23.562], [7.872, 8.014, 21.591], [0.638, 8.164, 19.324], [3.736, 6.774, 18.173], [9.627, 5.619, 23.603], [4.375, 5.288, 21.79], [2.727, 3.911, 19.889], [9.626, 8.059, 23.541], [4.59, 8.156, 19.492], [4.373, 2.76, 21.6], [2.625, 9.425, 22.076], [2.188, 5.87, 16.304], [9.328, 1.487, 19.466], [9.627, 9.388, 19.937], [6.134, 9.399, 19.959], [5.987, 5.566, 18.286], [9.627, 0.364, 23.601], [6.126, 5.613, 23.604], [6.63, 1.478, 19.221], [1.558, 8.876, 17.645], [4.36, 2.665, 19.452], [2.622, 0.362, 23.604], [5.819, 6.653, 19.818], [7.876, 5.291, 21.788], [0.878, 8.013, 21.587], [6.123, 2.805, 23.555], [9.624, 4.176, 22.084], [6.067, 3.899, 19.94], [7.354, 9.804, 17.432], [2.589, 1.387, 19.913], [2.808, 0.9, 14.408], [2.934, 3.22, 8.547], [4.451, 1.393, 14.242], [4.612, 2.884, 15.031], [10.054, 2.849, 14.845], [6.218, 1.555, 16.898], [8.828, 3.643, 15.801], [1.102, 5.289, 14.459], [9.591, 5.268, 16.259], [1.364, 8.23, 14.871], [7.879, 4.847, 18.326], [8.716, 7.602, 16.338], [7.427, 8.738, 14.758], [4.105, 7.023, 13.268], [0.806, 1.09, 15.566], [4.306, 9.206, 17.627]]}, "structure_after_r2SCAN": {"cell_angstrom": [10.5, 10.5, 29.0], "elements": "O Si O O O Si Si Si Si O O Si O O Si O O Si O O O Si O O O O O Si Si Si O O O O O Si O Si O Si O O O Si Si O O O Si Si O O Si O Si O O O O O O Si O O Si O O O O O O Si Hf O O Hf O Hf O Hf O O Hf O Hf O O O O O Hf Hf Hf O O Hf O O O Hf O Hf O Hf O O O O Hf Hf Hf Hf O Hf O O O Hf O O O O O Hf O Hf O O O O Hf O O O O Hf O O O O O Hf O O O O Na Mo O O Na Mo Na O O O Na O Na Na O", "tags": "00010110100001111010110111100011010001011100000110011110100001100101011122221121112222111111222122112222111122111222211221212211111221112122221111111111111111111", "positions_angstrom": [[9.705, 2.914, 5.47], [5.353, 4.503, 6.881], [2.316, 9.972, 5.995], [6.211, 3.328, 10.657], [0.91, 6.389, 7.811], [9.338, 6.553, 12.084], [5.61, 8.889, 10.943], [0.956, 6.766, 6.211], [0.97, 8.652, 13.329], [6.154, 0.969, 8.076], [7.594, 1.298, 5.908], [10.492, 2.656, 8.62], [0.578, 3.699, 7.525], [6.891, 8.479, 10.053], [4.778, 2.631, 11.073], [1.701, 7.455, 10.086], [2.266, 9.999, 10.244], [9.18, 1.547, 6.247], [5.401, 10.37, 10.374], [6.654, 5.392, 6.502], [1.234, 3.46, 11.818], [2.623, 8.524, 10.872], [1.204, 1.643, 8.998], [0.249, 10.104, 12.971], [8.041, 7.256, 12.779], [4.815, 1.661, 12.33], [9.519, 4.895, 12.094], [7.882, 5.614, 7.507], [3.874, 9.891, 6.531], [2.011, 6.292, 8.996], [0.07, 7.382, 12.727], [6.506, 6.02, 10.304], [5.508, 2.968, 6.364], [2.45, 5.775, 12.475], [10.183, 0.298, 5.897], [0.75, 9.684, 6.46], [4.953, 0.424, 5.829], [7.651, 7.112, 9.786], [9.308, 1.839, 7.845], [2.362, 4.598, 11.479], [10.172, 10.531, 10.409], [3.783, 3.848, 11.278], [0.666, 5.363, 5.388], [6.073, 1.426, 6.511], [3.725, 6.947, 6.694], [9.153, 5.271, 6.662], [5.13, 4.514, 8.502], [2.066, 4.912, 9.803], [10.128, 3.42, 11.605], [10.303, 4.247, 6.204], [4.221, 5.457, 6.236], [9.935, 3.36, 9.95], [0.974, 0.055, 9.46], [8.304, 9.975, 12.212], [6.349, 4.558, 9.642], [3.804, 10.355, 8.096], [9.571, 1.946, 12.114], [2.442, 7.147, 5.758], [4.506, 8.368, 6.457], [0.769, 9.697, 8.094], [0.193, 8.203, 5.994], [7.526, 8.802, 13.096], [5.987, 8.796, 12.489], [7.91, 7.113, 8.158], [4.909, 0.551, 9.045], [2.344, 8.621, 12.437], [7.689, 4.542, 8.728], [4.261, 1.913, 9.669], [3.37, 6.848, 8.29], [4.196, 8.139, 10.694], [9.082, 6.885, 10.487], [9.681, 0.301, 11.965], [1.004, 7.357, 22.985], [0.996, 3.355, 21.417], [1.004, 5.88, 21.601], [4.502, 2.103, 22.997], [9.711, 7.818, 18.202], [2.869, 0.671, 18.19], [2.754, 6.206, 23.417], [0.901, 2.931, 19.226], [9.867, 4.616, 19.747], [8.509, 3.068, 16.844], [6.252, 4.766, 21.891], [6.254, 0.954, 23.424], [1.001, 2.1, 22.997], [8.0, 0.633, 21.603], [4.407, 8.56, 15.083], [5.602, 0.749, 15.069], [2.807, 9.666, 19.732], [0.998, 4.396, 17.713], [6.019, 9.3, 16.145], [2.733, 5.57, 17.937], [8.003, 7.356, 22.988], [4.499, 8.604, 21.41], [1.002, 0.635, 21.596], [10.043, 5.898, 18.133], [2.751, 3.396, 23.371], [7.998, 3.356, 21.411], [1.238, 1.658, 17.685], [7.97, 10.868, 19.076], [6.255, 8.646, 23.365], [8.002, 2.104, 22.995], [4.503, 0.631, 21.608], [2.752, 4.764, 21.895], [1.35, 6.765, 18.887], [4.31, 1.958, 17.708], [4.608, 4.685, 17.765], [6.512, 7.53, 16.818], [6.252, 10.018, 21.893], [9.751, 10.02, 21.881], [8.045, 3.568, 19.281], [2.902, 8.26, 16.308], [7.596, 4.416, 14.529], [4.503, 7.351, 22.992], [2.746, 8.649, 23.362], [9.745, 3.4, 23.373], [7.998, 8.606, 21.402], [0.763, 8.712, 19.167], [3.866, 7.297, 18.041], [9.753, 6.211, 23.415], [4.502, 5.88, 21.602], [2.832, 4.447, 19.688], [9.753, 8.651, 23.352], [4.729, 8.699, 19.347], [4.499, 3.352, 21.412], [2.751, 10.017, 21.887], [2.497, 6.329, 16.067], [9.455, 2.078, 19.27], [9.761, 9.969, 19.729], [6.248, 9.985, 19.762], [6.109, 6.071, 18.157], [9.754, 0.956, 23.413], [6.253, 6.204, 23.416], [6.776, 2.054, 19.008], [1.664, 9.432, 17.473], [4.498, 3.189, 19.27], [2.748, 0.954, 23.416], [5.987, 7.224, 19.643], [8.002, 5.883, 21.6], [1.005, 8.605, 21.399], [6.249, 3.397, 23.366], [9.75, 4.768, 21.896], [6.185, 4.473, 19.76], [7.488, 10.317, 17.256], [2.734, 1.94, 19.736], [2.778, 1.053, 14.542], [2.904, 3.224, 8.575], [4.355, 1.67, 14.21], [4.407, 3.289, 14.714], [10.235, 3.41, 14.556], [6.39, 2.059, 16.743], [8.966, 4.169, 15.527], [1.229, 5.424, 14.521], [9.712, 5.79, 16.032], [1.319, 8.506, 14.848], [7.996, 5.318, 18.084], [8.86, 8.189, 16.231], [7.509, 9.104, 14.634], [4.088, 6.989, 13.5], [0.691, 1.517, 15.545], [4.427, 9.715, 17.464]]}, "run_times": ["melt and quench of 2 cells with the learned potential PET-MAD, 64 runs (161 atoms): 1,928 to 7,036 s each on 4 vCPUs (AMD EPYC, Intel Xeon).", "r²SCAN relaxation, 127 runs (161 atoms): 103 to 718 s each on 16 vCPUs (AMD EPYC, Intel Xeon).", "HSE06 single point, 4 runs (161 atoms): 745 to 790 s each on 16 vCPUs (AMD EPYC, Intel Xeon)."]}